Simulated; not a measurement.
{"formula": "MgMnAs2O7", "space_group": "P2_1/c", "property": "refractive index and optical absorption", "method": {"name": "r²SCAN+U by independent particles, moved to HSE06's gap, without excitons, local fields, phonons or spin–orbit coupling", "program": "dft", "known_error": "We have no test on magnets, and in our tests on 54 other crystals with direct gaps over 1.2 eV, it missed the refractive index measured below the gap by 3% on average."}, "notes": ["In a magnet one shift for all transitions is crude, and those within an ion's own shell, which colour many such crystals, are missing.", "The onsets share the error of HSE06's gap. In our tests on eight chalcogenides of divalent manganese, HSE06 missed the measured gap by 0.3 eV on average, and was about 1 eV too narrow in the one oxide.", "The remaining notes are on the crystal's structure and ground state.", "In our tests on oxides of divalent Mn or Ni, the gap in r²SCAN with a U was mostly too narrow, by up to 1.8 eV.", "r²SCAN+U can choose the wrong magnetic order, or give one to a crystal that really has none."], "caution": "The crystal's structure or ground state is in some doubt; see the notes after the results.", "values": {"refractive_index_at_long_wavelengths": 1.76, "electronic_permittivity": 3.1, "refractive_index_at_589_nm": 1.78, "refractive_index_at_589_nm_by_polarisation": {"at 57° from a": 1.77, "at 30° from c": 1.79, "along b": 1.8}, "birefringence_at_long_wavelengths": 0.027, "birefringence_at_589_nm": 0.027, "abbe_number": 44, "onset_of_direct_absorption_at_1_per_μm_eV": 4.74, "onset_above_band_gap_eV": 1.1, "onset_of_direct_absorption_at_10_per_μm_eV": 5.98, "direct_absorption_at_589_nm_per_μm": 0, "efficiency_of_an_ideal_solar_cell_0.5_μm_thick_by_direct_absorption_percent": 0.0}, "structure": {"cell": {"a": 7.269, "b": 8.67, "c": 9.561, "beta": 116.76}, "sites": [["Mg", "4e", 0.2413, 0.0632, 0.122], ["Mn", "4e", 0.2588, 0.0556, 0.6254], ["As", "4e", 0.0226, 0.7387, 0.7151], ["As", "4e", 0.4793, 0.7449, 0.0393], ["O", "4e", 0.0048, 0.5814, 0.6087], ["O", "4e", 0.1462, 0.2472, 0.71], ["O", "4e", 0.0355, 0.5985, 0.126], ["O", "4e", 0.2486, 0.6963, 0.8808], ["O", "4e", 0.3561, 0.2539, 0.5393], ["O", "4e", 0.4571, 0.5921, 0.6226], ["O", "4e", 0.4933, 0.0876, 0.3507]], "relaxed_in": "r²SCAN+U (U = 1.7 eV on Mn)", "starting_structure": "a calculated one from the Materials Project"}, "ground_state": {"method": "r²SCAN+U", "program": "dft", "energy_above_hull_meV_per_atom": 0, "magnetic_order": "antiferromagnetic"}, "notes_on_the_results": {"notes": ["Every transition is moved up by 1.07 eV, which makes the least direct gap 3.67 eV, as in HSE06. The band gap in HSE06 is 3.65 eV, and without phonons nothing is absorbed between the two.", "The transition across r²SCAN+U's least direct gap, at Γ, is forbidden or nearly so: its Kane energy 2|p|²/m is under 0.01 eV. The first transition at that point whose mean Kane energy is 1 eV or more lies 1.60 eV higher.", "Direct absorption that is under 1 per μm, but can still matter in a thick piece, begins at the least direct gap of 3.67 eV.", "Some polarisation reaches 1 per μm at 4.66 eV, and at 5.03 eV all of them do, a spread of 0.37 eV. The first polarisation lies perpendicular to the bc plane and the last nearly perpendicular to the ab plane, 58° apart.", "Up to 11 eV, the mean ε₂, smoothed by 0.1 eV, has a peak of 2.5 at 9.2 eV.", "The remaining notes are on the crystal's structure and ground state.", "The crystal's relaxation moved far from the starting structure."]}, "run_times": {"this_property": ["HSE06 single point with band energies (44 atoms, 20 k-points, bands at 7 k-points, spin-polarised): 88 s on 32 vCPUs (AMD EPYC).", "r²SCAN+U single point with independent-particle optics (44 atoms, 72 k-points, 36-point k-mesh for the optics, 335 bands, k·p interpolation between the k-points, spin-polarised): 3.6 min on 16 vCPUs (AMD EPYC).", "r²SCAN+U single point with independent-particle optics (44 atoms, 72 k-points, 1 k-point for the optics, 86 empty bands, spin-polarised): 2.3 min on 16 vCPUs (AMD EPYC).", "Together these used 2.4 vCPU-hours."]}}